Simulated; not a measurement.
{"formula": "Cu2ZnGeSe2S2", "space_group": "Pmn2_1", "property": "point defect", "of": {"defect": "Zn vacancy"}, "method": {"name": "DD-RSH-CAM supercell at one k-point, with the atoms held where r²SCAN left them after a search in PBEsol, and corrected for its size", "program": "VASP 6.6.1, with our DFT code for the band gap and the permittivities, and pydefect 0.10.1 for the correction"}, "notes": ["Charges from +2 to −2 were calculated, in a supercell of 64 atoms whose images lie 12.0 Å apart. There, at one mean-value k-point, away from Γ, VASP relaxed 15 defect structures with PBEsol, and then, with r²SCAN, the best at each charge that the defect held. A relaxation stops, often at its first step in the second functional, once it is predicted to gain under 4 meV more in the first or 8 meV in the second, and that gain is counted. One that runs out of steps may have up to 50 meV left. The size correction (after Kumagai and Oba) uses a static permittivity of 10.4 to 11.2 by axis.", "At a charge of 0 or above, the vacancy's holes can bond the anions around it in many ways. So further starting structures brought those anions together, or moved one towards the empty site. The most promising new structures, if any, were also relaxed in r²SCAN, and count where it finds them clearly lower. A still lower one isn't ruled out.", "The remaining notes are on the crystal's structure and ground state.", "r²SCAN puts Cu's and Ag's filled d levels too high, so such a compound's gap is typically 0.6 to 1.1 eV too narrow, and can close."], "caution": "Some of these results are doubtful; see the notes after them.", "structure": {"cell": {"a": 7.672, "b": 6.646, "c": 6.309}, "sites": [["Cu", "4b", 0.249, 0.1895, 0], ["Zn", "2a", 0, 0.3541, 0.485], ["Ge", "2a", 0, 0.6616, 0.9889], ["Se", "4b", 0.2479, 0.8385, 0.1195], ["S", "2a", 0, 0.3431, 0.1126], ["S", "2a", 0, 0.6768, 0.6288]], "relaxed_in": "r²SCAN", "starting_structure": "a calculated one from the Materials Project"}, "values": {"host_band_gap_eV": 1.99, "stable_charges": [0, -1, -2], "further_charges_may_be_stable": true, "transition_levels": [{"charges": "0/-1", "above_valence_band_eV": null, "below_conduction_band_eV": null}, {"charges": "-1/-2", "above_valence_band_eV": null, "below_conduction_band_eV": null}]}, "ground_state": {"method": "r²SCAN", "program": "our DFT code", "energy_above_hull_meV_per_atom": 7, "magnetic_order": "none"}, "notes_on_the_results": {"notes": ["VASP then ran DD-RSH-CAM on two of the defect's structures and on the perfect cell, with the atoms held. Those are the states that were stable in r²SCAN or might become so, and the hybrid hasn't tested any other charge. The valence-band top is the perfect cell's highest level, moved by r²SCAN's step from its k-point to the true top, and the gap of 2.0 eV is DD-RSH-CAM's by our DFT code. DD-RSH-CAM's share of exact exchange falls from 100% at short range to 12% at long range, which is the inverse of the crystal's electronic permittivity, and is half way between at 0.4 Å. In our tests DD-RSH-CAM gives Cu₂O its measured gap, but makes those of CuCl, CuBr and CuI 0.5 to 0.8 eV too wide.", "A carrier is widely spread in the hybrid. In so small a cell its exchange with itself and the size correction then make its level too deep, so that isn't settled. In our tests such acceptors came out 0.15 to 0.35 eV deeper than measured.", "As the Fermi level rises through the gap, the defect's charge goes from 0 to −1, then −2. (0/−1) isn't settled: at a charge of 0, a further hole may well be held like the one before it, but this method can't show by how much. (−1/−2) isn't settled, and came out 0.62 eV above the valence-band top and 1.38 eV below the conduction-band bottom. It isn't known whether the defect can turn positive.", "Counting from the valence-band top, the study from r²SCAN's energies, in HSE06's gap of 1.5 eV, has (0/−1) shallow, about 0.057 eV from the valence-band top by a hydrogen-like model; (−1/−2) shallow, about 0.23 eV from the valence-band top by a hydrogen-like model.", "At a charge of −2, its 2 nearest S (at first 2.34 Å away) move about 0.05 Å inwards, and its 2 nearest Se (at first 2.47 Å away) move about 0.15 Å inwards. At a charge of −1, with one unpaired electron and 35% of the atoms' spin on two Se, two S and two Cu, its 2 nearest S (at first 2.34 Å away) move about 0.1 Å inwards, and its 2 nearest Se (at first 2.47 Å away) move about 0.1 Å inwards.", "At a charge of −1 a carrier has a wide orbital, which in so small a cell gains up to 0.19 eV too much by exchange with itself, so it may be bound that much less.", "The remaining notes are on the crystal's structure and ground state.", "Learned potentials relaxed some other structures of this formula and put them higher, and DFT didn't calculate them, so one may still be lower."], "on_the_method": {"known_error": "This sort of defect wasn't checked systematically, but donors' levels deeper than 0.1 eV were 0.4 eV from measured ones on average, and anion vacancies' 0.2 eV."}}, "run_times": {"this_property": ["Our DFT code, r²SCAN DFPT permittivity and Born charges with their ground state (16 atoms, 120 k-points, further k-points of its own for the field's response): 2.3 min on 16 vCPUs (AMD EPYC).", "Our DFT code, RPA@r²SCAN dielectric matrix at one q-point with its ground state (16 atoms, 2 k-points, 1,342 empty bands, 150 eV screening cutoff): 44 s on 16 vCPUs (Intel Xeon).", "Our DFT code, DD-RSH-CAM single point (16 atoms, 54 k-points): 5.5 min on 16 vCPUs (Intel Xeon).", "Our DFT code, r²SCAN single point (16 atoms, 36 k-points): 24 s on 4 vCPUs (Intel Xeon Platinum 8488C).", "Our DFT code, HSE06 single point (16 atoms, 54 k-points): 2.1 min on 16 vCPUs (Intel Xeon).", "Our DFT code, r²SCAN single point with band energies (16 atoms, 64 k-points, bands at 4 k-points): 47 s on 4 vCPUs (Intel Xeon Platinum 8259CL).", "Our DFT code, r²SCAN DFPT Γ-point phonons, permittivity and Born charges with their ground state (16 atoms, 120 k-points, further k-points of its own for the field's response): 3.0 min on 16 vCPUs (AMD EPYC).", "pydefect, finite-size charge corrections, 9 runs: 2 to 3 s each on 4 vCPUs, summing to 19 s.", "Its runs, timed or not, include those on the perfect crystal, and the semilocal search for the defect's structures."]}}